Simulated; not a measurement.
{"formula": "ZrSbS4", "space_group": "C2/m", "property": "one free layer's structure and bands, and the energy to peel it off the crystal", "method": {"name": "r²SCAN+rVV10", "program": "dft", "known_error": "In our tests its exfoliation energies lay within the wide scatter of measurements for three crystals and 35% under the one measurement for a fourth, and of gapless layers only graphene has been compared, whose work function it put 0.3 eV too low."}, "notes": ["The layer's values leave out spin–orbit coupling.", "The shortest contact between the crystal's layers is S–S.", "The layer was relaxed with about 14 Å of vacuum between its images, keeping its symmetry, and wasn't tested for distortions or unstable vibrations. Its cell is converged to about 0.3% by its stress, with any steps made between relaxations in fixed cells.", "The space group and the ground state are the bulk crystal's, as are the sizes of the errors in the later notes, though their warnings about the method hold for the layer too."], "values": {"exfoliation_energy_meV_per_Å2": 16.6, "exfoliation_energy_meV_per_atom": 66, "layer_band_gap_eV": 0.0, "layer_states_at_fermi_level_per_eV_per_atom": 0.32, "layer_work_function_eV": 5.99, "layer_magnetic_order": "none", "layer_thickness_between_outermost_nuclei_Å": 2.93, "layer_strain_when_freed_percent": 0.0, "layer_spacing_in_the_crystal_Å": 5.87, "shortest_contact_between_layers_Å": 3.59}, "structure": {"free_layer": {"layer_group_in_its_standard_setting": "p2/m11", "cell": {"a": 3.677, "b": 6.515, "gamma": 90.0}, "columns": ["element", "x", "y", "height_Å"], "atoms": [["Zr", 0.0, 0.0, 0.0], ["Sb", 0.5, 0.5, 0.0], ["S", 0.0, 0.326, -1.465], ["S", 0.5, 0.8321, -1.433], ["S", 0.5, 0.1679, 1.433], ["S", 0.0, 0.674, 1.465]], "relaxed_in": "r²SCAN+rVV10"}, "bulk_crystal": {"cell": {"a": 13.412, "b": 3.677, "c": 6.515, "beta": 118.96}, "sites": [["Zr", "2a", 0, 0, 0], ["Sb", "2d", 0, 0.5, 0.5], ["S", "4i", 0.1255, 0, 0.4509], ["S", "4i", 0.3782, 0, 0.0461]], "relaxed_in": "r²SCAN+rVV10", "starting_structure": "a calculated one from the Alexandria database"}}, "ground_state": {"method": "r²SCAN+rVV10", "program": "dft", "energy_above_hull_meV_per_atom": 90, "magnetic_order": "none"}, "run_times": {"this_property": ["r²SCAN+rVV10 single point, 9 runs (6 atoms): from 11 s (135 k-points, spin-polarised, cell with vacuum) to 23 s (1,620 k-points) on 16 vCPUs (AMD EPYC), summing to 2.7 min.", "r²SCAN+rVV10 single point, 2 runs (6 atoms, 135 k-points, cell with vacuum): 14 to 18 s each on 4 vCPUs (AMD EPYC).", "r²SCAN+rVV10 relaxation in a fixed cell, 3 runs (6 atoms, 135 k-points, cell with vacuum): from 10 s to 13 s (both of those: 4 steps) on 16 vCPUs (AMD EPYC), summing to 34 s.", "r²SCAN+rVV10 single point with band energies (6 atoms, 135 k-points, bands at 161 k-points, cell with vacuum): 12 s on 16 vCPUs (AMD EPYC).", "Together these used 58 vCPU-minutes."]}}